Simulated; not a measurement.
{"formula": "Sr2InRh3O8", "space_group": "R3m", "property": "orbital make-up of the electronic states", "method": {"name": "r²SCAN, with Löwdin's projections of the states", "program": "our DFT code", "known_error": "In our tests on 61 crystals, our DFT code and VASP agreed within 0.05 eV on a centre and 1 point on a share nine times in ten, but another choice of orbitals often changes a share by 10 to 60% of itself, and typically moves a centre by 0.1 eV, or by 0.3 for an early metal's d and 0.7 for a metal's p."}, "notes": ["Our DFT code projects the states on free atoms' orbitals, made orthogonal by Löwdin's method, and our own script averages over energy, so counts and shares are approximate.", "A shell's centre is the mean energy of the middle 80% of its filled states, over all its element's atoms, and its marks are the means around their 10% and 90% points. Its count includes its share of the bonds, so a formally empty shell has one too.", "What a shell has below the lowest energy that is counted, as in the 2s bands of N, O and F, is left out, so its count can be short.", "Energies are from the valence-band top, and states are counted down to −12 eV, or −17 for In 5s. A shell may have gaps between its marks, so its centre is a mean and needn't be a level. Weight in a distant band can pull a mark far out, and the centre too.", "The shares of the highest filled and the lowest empty state are means over any states that are degenerate with them. Those within 0.3 eV can differ, since a flatter band nearby can outweigh that state.", "The rest of the states lies in shells that aren't named, such as most elements' outer s, or in no orbital, as between the atoms. Most metals' empty p shells aren't projected on, so their neighbours' counts and shares take in part of that weight.", "The empty d shell of Sr is projected on for the shares, and not for the counts.", "The d shell of Sr is wide enough to take in part of the neighbours' states, so its weight in the filled states can be too high.", "These states are calculated without spin–orbit coupling, which would split In 5p.", "The remaining notes are on the crystal's structure and ground state.", "The gap of an oxide of Zn, Cd, In or tetravalent Sn in r²SCAN is often half the real one."], "structure": {"cell": {"a": 6.311, "c": 17.296}, "sites": [["Sr", "3a", 0, 0, 0], ["Sr", "3a", 0, 0, 0.3423], ["In", "3a", 0, 0, 0.5177], ["Rh", "9b", 0.1642, 0.8358, 0.8264], ["O", "3a", 0, 0, 0.2114], ["O", "3a", 0, 0, 0.7716], ["O", "9b", 0.1663, 0.8337, 0.1006], ["O", "9b", 0.1799, 0.8201, 0.559]], "relaxed_in": "r²SCAN", "starting_structure": "a calculated one from the Alexandria database"}, "values": {"filled_shells": {"In 5s": {"electrons_per_atom": 0.6, "centre_eV": -5.81, "lower_mark_eV": -7.4, "upper_mark_eV": -0.9}, "In 5p": {"electrons_per_atom": 0.7, "centre_eV": -5.22, "lower_mark_eV": -6.3, "upper_mark_eV": -2.4}, "Rh 4d": {"electrons_per_atom": 7.3, "centre_eV": -2.32, "lower_mark_eV": -6.0, "upper_mark_eV": -0.4}, "O 2p": {"electrons_per_atom": 5.0, "centre_eV": -4.2, "lower_mark_eV": -6.1, "upper_mark_eV": -1.7}}, "shares_within_0.3_eV_of_the_valence_band_top_percent": {"Rh 4d": 64, "O 2p": 32, "Sr 4d": 1, "the rest": 3}, "shares_within_0.3_eV_of_the_conduction_band_bottom_percent": {"Rh 4d": 52, "O 2p": 19, "Sr 4d": 7, "In 5p": 6, "In 5s": 1, "the rest": 16}, "shares_of_the_highest_filled_state_percent": {"Rh 4d": 62, "O 2p": 35, "Sr 4d": 1, "the rest": 2}, "shares_of_the_lowest_empty_state_percent": {"Rh 4d": 52, "O 2p": 16, "In 5p": 7, "Sr 4d": 5, "In 5s": 1, "the rest": 20}}, "ground_state": {"method": "r²SCAN", "program": "our DFT code", "energy_above_hull_meV_per_atom": 92, "magnetic_order": "none"}, "run_times": {"this_property": ["Our DFT code, r²SCAN single point with density of states, 2 runs (14 atoms, 5×5×5 k-mesh, 11×11×11 k-mesh for the density of states): 29 to 39 s each on 16 vCPUs (AMD EPYC).", "Of these, the runs added for the analysis of the shells (methods run: r²SCAN) used 7.7 vCPU-minutes.", "Of these, the runs added for the analysis of the band edges (methods run: r²SCAN) used 10 vCPU-minutes.", "A calculation may also rest on runs that weren't added for it."]}}